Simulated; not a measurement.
{"formula": "KEuCr2O8", "space_group": "C2/m", "property": "orbital make-up of the electronic states", "method": {"name": "r²SCAN, with Löwdin's projections of the states", "program": "our DFT code", "known_error": "In our tests on 61 crystals, our DFT code and VASP agreed within 0.05 eV on a centre and 1 point on a share nine times in ten, but another choice of orbitals often changes a share by 10 to 60% of itself, and typically moves a centre by 0.1 eV, or by 0.3 for an early metal's d and 0.7 for a metal's p."}, "notes": ["Our DFT code projects the states on free atoms' orbitals, made orthogonal by Löwdin's method, and our own script averages over energy, so counts and shares are approximate.", "A shell's centre is the mean energy of the middle 80% of its filled states, over all its element's atoms, and its marks are the means around their 10% and 90% points. Its count includes its share of the bonds, so a formally empty shell has one too.", "What a shell has below the lowest energy that is counted, as in the 2s bands of N, O and F, is left out, so its count can be short.", "Energies are from the valence-band top, and states are counted down to −12 eV, or −17 for K 3p. A shell may have gaps between its marks, so its centre is a mean and needn't be a level. Weight in a distant band can pull a mark far out, and the centre too.", "The shares of the highest filled and the lowest empty state are means over any states that are degenerate with them. Those within 0.3 eV can differ, since a flatter band nearby can outweigh that state.", "The rest of the states lies in shells that aren't named, such as most elements' outer s, or in no orbital, as between the atoms. Most metals' empty p shells aren't projected on, so their neighbours' counts and shares take in part of that weight.", "The d shell of Eu is wide enough to take in part of the neighbours' states, so its weight in the filled states can be too high.", "These states are calculated without spin–orbit coupling, which would split Eu 4f.", "The remaining notes are on the crystal's structure and ground state.", "r²SCAN puts Eu's filled 4f levels too high, which narrows the gap of a compound of divalent Eu or closes it, and its volume can be 5% too small. It also binds trivalent Eu too weakly, by about 0.6 eV for each Eu atom beyond its usual error, in our test against measurement.", "Beside the open 4f shell of trivalent Ce, Eu or Yb, the gap in r²SCAN usually opens at the 4f levels, and was 4 to 8 times too narrow in our tests on five oxides.", "r²SCAN can choose the wrong magnetic order, or give one to a crystal that really has none."], "caution": "The crystal's structure or ground state is in some doubt; see the notes after the results.", "values": {"filled_shells": {"K 3p": {"electrons_per_atom": 6.0, "centre_eV": -10.99, "lower_mark_eV": -11.0, "upper_mark_eV": -10.9}, "Eu 5d": {"electrons_per_atom": 1.1, "centre_eV": -2.96, "lower_mark_eV": -4.2, "upper_mark_eV": -1.0}, "Eu 4f": {"electrons_per_atom": 6.2, "centre_eV": -0.78, "lower_mark_eV": -1.7, "upper_mark_eV": -0.1}, "Cr 3d": {"electrons_per_atom": 3.9, "centre_eV": -3.79, "lower_mark_eV": -4.2, "upper_mark_eV": -3.2}, "O 2p": {"electrons_per_atom": 4.7, "centre_eV": -2.19, "lower_mark_eV": -4.0, "upper_mark_eV": -0.6}}, "shares_within_0.3_eV_of_the_valence_band_top_percent": {"Eu 4f": 65, "O 2p": 32, "Cr 3d": 1, "the rest": 2}, "shares_within_0.3_eV_of_the_conduction_band_bottom_percent": {"Eu 4f": 84, "O 2p": 13, "Cr 3d": 2, "the rest": 2}, "shares_of_the_highest_filled_state_percent": {"Eu 4f": 63, "O 2p": 34, "Cr 3d": 1, "the rest": 2}, "shares_of_the_lowest_empty_state_percent": {"Eu 4f": 90, "O 2p": 7, "Cr 3d": 1, "the rest": 2}, "other_spins_edge_below_the_valence_band_top_eV": 0.38, "other_spins_edge_above_the_conduction_band_bottom_eV": 2.06, "top_and_bottom_have_opposite_spins": false}, "structure": {"cell": {"a": 8.933, "b": 5.834, "c": 8.062, "beta": 92.2}, "sites": [["K", "2a", 0, 0, 0], ["Eu", "2c", 0, 0, 0.5], ["Cr", "4i", 0.3776, 0, 0.7267], ["O", "4i", 0.2509, 0, 0.5732], ["O", "4i", 0.3012, 0, 0.9023], ["O", "8j", 0.0181, 0.2659, 0.2893]], "relaxed_in": "r²SCAN", "starting_structure": "a guess, made by putting other elements into another crystal's structure, and relaxing or resizing it with learned potentials"}, "ground_state": {"method": "r²SCAN", "program": "our DFT code", "energy_above_hull_meV_per_atom": 1, "magnetic_order": "ferromagnetic", "kind_of_order_is_decided_in_this_method": false}, "notes_on_the_results": {"notes": ["The highest energy at which K 3p holds most of the states is −10.89 eV, and the next band begins 6.40 eV above that.", "The remaining notes are on the crystal's structure and ground state.", "The crystal's relaxation began in space group P-3 with 12 atoms in the primitive cell, and didn't keep that symmetry.", "Its Eu has a moment of about 6 μB, which marks it as trivalent, or nearly so. The real trivalent ion has no moment in its ground state, since its orbital moment, which is left out here, cancels its spin. r²SCAN also puts its one empty majority-spin 4f level at or just above the Fermi level, which closes any real gap or makes it far too narrow.", "The magnetic order is undecided, since an order that lay near or below parallel spins in rougher runs has no final run on this structure."]}, "run_times": {"this_property": ["Our DFT code, r²SCAN single point with density of states (24 atoms, 80 k-points, 490-point k-mesh for the density of states, spin-polarised): 4.9 min on 16 vCPUs (Intel Xeon)."]}}